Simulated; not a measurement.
{"formula": "Sc2RuPt3Si4", "space_group": "P-4m2", "property": "relaxed structure and formation energy", "method": {"name": "r²SCAN", "program": "dft", "known_error": "On alloys and other crystals with few anions or none in our tests, it missed measured formation enthalpies by 0.05 eV per atom and volumes by 1.5% on average. Its competing phases and elements may have used any of our builds. Put on one zero, their energies agreed within 0.13 meV per atom in nine of ten, but about one magnetic run in fifty ended in another state."}, "notes": ["A learned potential took the relaxation's first steps, and DFT finished it. No distortion of lower symmetry was looked for, except any that an order of spins or orbitals brings, so the crystal may be unstable against one.", "The values with spin–orbit coupling rest on a further run, with no atom moved. All the others leave it out.", "The hull is built from a list of measured and predicted phases of these elements, in the same method. Most of those were relaxed by a learned potential and then loosely by DFT, which in a few left the potential's cell as it was.", "In our tests the cohesive energies of 22 transition metals missed by 0.4 eV per atom on average, and a compound carries its elements' errors in proportion.", "The states at the Fermi level are averaged over about 0.1 eV.", "A label such as Pt1 counts that element's sites, in the structure's order.", "The formation energy is relative to hcp Sc (ferromagnetic in r²SCAN, unlike the real metal; the moments lower that metal by about 40 meV per Sc atom), hcp Ru, fcc Pt and diamond Si.", "Our list of phases has no other structure of this formula, so none was compared."], "structure": {"cell": {"a": 4.009, "c": 9.991}, "sites": [["Sc", "2g", 0, 0.5, 0.2452], ["Ru", "1a", 0, 0, 0], ["Pt", "1b", 0.5, 0.5, 0], ["Pt", "2g", 0, 0.5, 0.6342], ["Si", "1c", 0.5, 0.5, 0.5], ["Si", "1d", 0, 0, 0.5], ["Si", "2g", 0, 0.5, 0.8691]], "relaxed_in": "r²SCAN", "before_relaxation": {"source": "a calculated one from the Alexandria database", "space_group": "P-4m2", "cell": {"a": 4.032, "c": 10.039}, "sites": [["Sc", "2g", 0, 0.5, 0.2444], ["Ru", "1a", 0, 0, 0], ["Pt", "1b", 0.5, 0.5, 0], ["Pt", "2g", 0, 0.5, 0.634], ["Si", "1c", 0.5, 0.5, 0.5], ["Si", "1d", 0, 0, 0.5], ["Si", "2g", 0, 0.5, 0.8686]]}}, "values": {"formation_energy_eV_per_atom": -1.023, "energy_above_hull_meV_per_atom": 42, "cohesive_energy_eV_per_atom": 6.03, "band_gap_eV": 0.0, "states_at_fermi_level_per_eV_per_atom": 0.32, "unenhanced_sommerfeld_coefficient_mJ_per_K2_per_mol_of_atoms": 0.76, "density_g_per_cm3": 9.19, "volume_Å3_per_atom": 16.06, "magnetic_order": "none", "formation_energy_with_spin_orbit_eV_per_atom": -1.019, "band_gap_with_spin_orbit_eV": 0.0, "states_at_fermi_level_with_spin_orbit_per_eV_per_atom": 0.33, "dimensions_of_bonding": 3, "is_polar": false, "nearest_neighbours_Å": {"Pt–Si": 2.35, "Ru–Si": 2.39, "Sc–Si": 3.06}, "neighbours": {"Sc": "8 Si (4 at 3.06 and 4 at 3.24 Å), 6 Pt (4 at 3.08 and 2 at 3.17 Å) and 2 Ru at 3.17 Å", "Ru": "4 Si at 2.39 Å, 4 Pt at 2.84 Å and 4 Sc at 3.17 Å [distorted cuboctahedron]", "Pt1": "4 Si at 2.39 Å, 4 Ru at 2.84 Å and 4 Sc at 3.17 Å [distorted cuboctahedron]", "Pt2": "5 Si (1 at 2.35 and 4 at 2.41 Å) and 4 Sc at 3.08 Å", "Si1 and Si2": "4 Pt at 2.41 Å, 4 Si at 2.84 Å and 4 Sc at 3.24 Å [distorted cuboctahedron]", "Si3": "3 Pt (1 at 2.35 and 2 at 2.39 Å), 2 Ru at 2.39 Å and 4 Sc at 3.06 Å"}, "shortest_distances_of_other_pairs_Å": {"Pt–Pt": 3.9}, "lowest_mixture_of_other_formulas": [{"formula": "Sc5Pt9Si7", "space_group": "P-6", "share_of_atoms": 0.525, "formation_energy_eV_per_atom": -1.187, "structure_is_from": "the Materials Project"}, {"formula": "Ru2Si3", "space_group": "Pbcn", "share_of_atoms": 0.25, "formation_energy_eV_per_atom": -0.623, "structure_is_from": "the Materials Project"}, {"formula": "ScPtSi", "space_group": "Pnma", "share_of_atoms": 0.225, "formation_energy_eV_per_atom": -1.272, "structure_is_from": "the Materials Project"}], "energy_above_that_mixture_meV_per_atom": 42}, "notes_on_the_results": {"notes": ["No lower state came from starting with parallel or opposed spins."]}, "run_times": {"relaxation_and_ground_state": ["The learned potential PET-MAD, first guess at the structure, which DFT may not use (10 atoms): 15 s on 4 vCPUs (Intel Xeon).", "r²SCAN single point, 10 runs: from 9 s (10 atoms, 196 k-points, light settings) to 47 s (20 atoms, 98 k-points, spin-polarised, light settings) on 4 vCPUs, summing to 3.9 min.", "r²SCAN single point, 2 runs (20 atoms, 108 k-points, spin-polarised, light settings): 16 to 23 s each on 16 vCPUs (AMD EPYC).", "r²SCAN relaxation (10 atoms, 256 k-points, 5 steps): 10 s on 16 vCPUs (AMD EPYC).", "r²SCAN single point with band energies (10 atoms, 294 k-points, bands at 148 k-points): 10 s on 16 vCPUs (AMD EPYC).", "r²SCAN single point with density of states (10 atoms, 147 k-points, 1,176-point k-mesh for the density of states): 16 s on 4 vCPUs (Intel Xeon).", "r²SCAN+SOC single point with density of states (10 atoms, 147 k-points, 1,176-point k-mesh for the density of states): 27 s on 16 vCPUs (AMD EPYC).", "Together these used 41 vCPU-minutes."]}}